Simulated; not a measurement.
{"formula": "MnNiRhSn", "space_group": "F-43m", "property": "optical response and colour of a metal", "method": {"name": "r²SCAN", "program": "dft", "known_error": "In our tests on 21 metals, its reflectance near 633 nm missed the measured one by 4 percentage points in the median, but by 19 to 28 in copper, TiN and AuAl₂, and in an earlier test by 38 in VN."}, "notes": ["The spectrum is that of independent particles, without local fields or spin–orbit coupling. The free electrons' damping isn't calculated, but taken as 0.1 eV. The transitions between bands are smeared by 0.1 eV, and their lifetimes, which would smooth peaks and dips, are left out.", "A reflectance is a flat surface's at normal incidence, and the colour is that of its mirror reflection in daylight. They and ε are means over polarisations. The film is free-standing and has that mean ε, and the sunlight is AM1.5G. The sphere is far smaller than the wavelength, and a value for a range is a mean over photon energy. The dip is the lowest clear local minimum from 390 to 750 nm, and its place is only rough.", "These are the figures of the magnetic order that is given, and can change much with that order. The plasma energy and colour can be far off if the moments are false.", "The lowest plasmon is taken as the first energy at which ε₁ rises through zero with an ε₂ under 2, or under 5 if that zero is sharp. The strongest peak of energy loss can lie far higher. Over 8 eV ε₁ often grazes zero, so the plasmon can be many eV wide, and another zero could have counted. Its energy hasn't been tested against measurement.", "The remaining notes are on the crystal's structure and ground state.", "r²SCAN can give a metal moments that are too large, or that the real one lacks, and can choose the wrong order."], "values": {"unscreened_plasma_energy_of_free_electrons_eV": 6.08, "lowest_plasmon_eV": 14.08, "interband_onset_eV": null, "reflectance_percent": {"450 nm": 38, "550 nm": 44, "633 nm": 44, "650 nm": 44}, "permittivity_at_633_nm": {"ε1": 1.9, "ε2": 13}, "dip_in_reflectance": {"wavelength_nm": 410, "reflectance_percent": 33}, "interband_ε2": {"0.5 eV": 14, "0.75 eV": 8.6, "1 eV": 6.4, "1.25 eV": 7.0, "1.5 eV": 8.6, "2 eV": 12, "3 eV": 8.3, "5 eV": 8.2}, "colour_CIELAB": {"L*": 72, "a*": -4, "b*": 5, "C*": 7}, "sunlight_absorbed_by_an_opaque_piece_percent": 45, "daylight_through_a_10_nm_film_percent": 33, "absorption_of_a_small_sphere_in_water_um2_per_um3": {"400 to 700 nm": 18, "700 to 1350 nm": 10}, "mean_interband_ε2_from_800_to_2500_nm": 8.1}, "structure": {"cell": {"a": 6.165}, "sites": [["Mn", "4a", 0, 0, 0], ["Ni", "4c", 0.25, 0.25, 0.25], ["Rh", "4d", 0.75, 0.75, 0.75], ["Sn", "4b", 0.5, 0.5, 0.5]], "relaxed_in": "r²SCAN", "starting_structure": "a calculated one from the Materials Project"}, "ground_state": {"method": "r²SCAN", "program": "dft", "energy_above_hull_meV_per_atom": 52, "magnetic_order": "ferromagnetic"}, "notes_on_the_results": {"notes": ["The mean ε₁ first rises through zero at 1.52 eV, but with an ε₂ of 9.9 that is too damped to count as a plasmon. The lowest zero that is sharp, or has little loss, is the plasmon at 14.08 eV.", "Up to 8 eV, the mean ε₂ of the transitions between bands has local peaks of 14 at 2.3 eV and 15 at 3.8 eV. It is already over 1 at 0.3 eV, the lowest energy that is looked at, so no onset is given. A clear window, in which it stays under 1 just above the plasmon, is looked for only where the plasmon lies under 5 eV.", "Between 0.5 and 5 eV, a small sphere of it in water absorbs with its most prominent peak at 2.78 eV, where its cross-section for each volume is 25 μm² per μm³ and ε is 1.6 + 9.2i. By 5 eV that cross-section has risen further, to 59. The sphere's plasmon needs ε₁ near −3.5 and a small ε₂."]}, "run_times": {"this_property": ["r²SCAN single point with independent-particle optics (4 atoms, 15×15×15 k-mesh, 70 bands, k·p interpolation between the k-points, spin-polarised): 91 s on 4 vCPUs (AMD EPYC)."]}}